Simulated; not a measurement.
{"material": "amorphous B₀.₈La₀.₂O₁.₅ on 4H-SiC", "family": "amorphous insulators on GaN and silicon carbide", "design": {"channel": "4H-SiC", "host": "B", "guest": "La", "share": 0.2, "nitrogen": 0}, "what": "one cell of amorphous B₀.₈La₀.₂O₁.₅", "formula": "La10B40O75", "method": "Quenched from the melt with the learned potential PET-MAD, which also gave the vibrations, and relaxed with its cell in r²SCAN (our DFT code). The gap with vibrations is from one snapshot, so its difference from the gap at rest is noisy. A gap is at Γ. It passes over one filled level for every 20 anions, and up to as many empty ones that are spread over fewer than ten atoms. The optical permittivity is from r²SCAN in VASP.", "check_against_measurements": {"summary": "Barriers for holes were compared with 18 photoemission values from three groups, mostly of simple oxides on GaN. A change of insulator within one group's values was 0.63 eV off, against 1.03 eV for predicting no change, but among the metal oxides alone it was hardly better than predicting no change. Barriers for electrons failed the same check (1.6 eV off, no better than no change), and oxynitrides, the interface's own dipole and the other properties are unchecked.", "properties": {"barrier for holes": {"bar": "missed, with an error in a change of 0.63 eV, where 0.5 was allowed and predicting no change gives 1.03", "least_change_taken_as_resolved": "0.65 eV"}}, "failed": {"barrier for electrons": "an error in a change of 1.63 eV, against a bar of 0.50 and 1.60 for predicting no change"}}, "known_limit": "Against 12 measured cases on GaN and SiC, ten of this method's conduction edges were within about 0.8 eV, as often high as low. MgO's was about 3 eV too low, and that of an oxide of Al and Ti 1.5 eV too high. So a change in the barrier for electrons between insulators was no better than predicting none.", "caveats": ["By our own rule, a cell is partly crystallised if its cations' strongest Bragg peak is over half a perfect crystal's. Glassy ones have 0.15 to 0.4 of it, and some lie between.", "The hybrid's gaps of these glasses can miss those of real films by about 2 eV either way. Silica's is 9.9 eV against a measured 8.9 (Afanas'ev and Stesmans, 2000), and MgO's barriers on GaN are 2.3 eV for holes and 0.1 for electrons, against a measured 1.2 and 2.8 (Supardan and colleagues, 2019)."], "quench_ps": 15.0, "partly_crystallised": false, "density_g_cm3": 3.036, "optical_permittivity_zz": 2.514, "gap_ev": {"r2scan": 4.936, "hse06": 6.184, "dielectric_dependent_pbe0": 8.362, "dielectric_dependent_pbe0_with_vibrations": 8.047}, "cations": {"B": {"anions_around": 3.025, "median_bond_angstrom": 1.374}, "La": {"anions_around": 7.6, "median_bond_angstrom": 2.544}}, "largest_force_left_ev_angstrom": 0.028, "structure_from_learned_potential": {"lattice_angstrom": [[11.882, 0.0, 0.0], [0.0, 11.882, 0.0], [0.0, 0.0, 11.882]], "sites_fractional": [["B", 0.7979, 0.6125, 0.0877], ["O", 0.9751, 0.2279, 0.8101], ["O", 0.271, 0.0625, 0.7401], ["O", 0.3801, 0.1257, 0.2995], ["B", 0.7348, 0.2298, 0.5606], ["B", 0.0606, 0.6196, 0.4575], ["O", 0.9657, 0.0195, 0.9398], ["La", 0.8309, 0.2973, 0.1777], ["B", 0.8797, 0.3529, 0.4719], ["B", 0.8192, 0.8798, 0.5715], ["B", 0.3052, 0.1987, 0.344], ["O", 0.1309, 0.1376, 0.5309], ["O", 0.1861, 0.6921, 0.7629], ["O", 0.9841, 0.0034, 0.1353], ["O", 0.1679, 0.2345, 0.7479], ["B", 0.5318, 0.7804, 0.5756], ["B", 0.0083, 0.4378, 0.3317], ["O", 0.6285, 0.2218, 0.5933], ["B", 0.0524, 0.5129, 0.1321], ["B", 0.6563, 0.4735, 0.0764], ["O", 0.8296, 0.6186, 0.1987], ["B", 0.2722, 0.1765, 0.7343], ["O", 0.1007, 0.3533, 0.3507], ["O", 0.8441, 0.1272, 0.0641], ["O", 0.7655, 0.5115, 0.0476], ["O", 0.546, 0.9507, 0.8745], ["O", 0.3104, 0.257, 0.4396], ["La", 0.4078, 0.934, 0.3419], ["O", 0.0111, 0.2041, 0.2513], ["O", 0.5119, 0.8101, 0.2112], ["La", 0.1483, 0.3268, 0.5602], ["O", 0.6229, 0.7786, 0.6466], ["O", 0.1888, 0.9777, 0.4232], ["B", 0.5854, 0.2737, 0.1267], ["O", 0.4251, 0.1084, 0.9199], ["O", 0.1201, 0.6041, 0.1668], ["O", 0.6143, 0.9876, 0.3631], ["O", 0.4408, 0.7816, 0.8237], ["O", 0.1238, 0.1463, 0.9228], ["B", 0.1547, 0.0292, 0.5289], ["B", 0.6534, 0.6992, 0.7266], ["O", 0.7937, 0.8151, 0.1984], ["O", 0.1127, 0.3548, 0.8978], ["La", 0.8523, 0.8578, 0.84], ["B", 0.7193, 0.1553, 0.8436], ["B", 0.0968, 0.9799, 0.1262], ["La", 0.3698, 0.6233, 0.727], ["B", 0.7865, 0.8112, 0.0807], ["B", 0.09, 0.0294, 0.9217], ["B", 0.4832, 0.8501, 0.9001], ["O", 0.4802, 0.2603, 0.0928], ["O", 0.5419, 0.8691, 0.4951], ["O", 0.827, 0.7168, 0.369], ["O", 0.3286, 0.6199, 0.1294], ["O", 0.6563, 0.3551, 0.0745], ["O", 0.2928, 0.5759, 0.3777], ["B", 0.6376, 0.9217, 0.4515], ["O", 0.7809, 0.249, 0.8681], ["O", 0.1515, 0.9823, 0.0261], ["B", 0.0966, 0.7155, 0.8124], ["B", 0.1762, 0.9961, 0.7283], ["O", 0.4403, 0.7169, 0.5717], ["O", 0.6042, 0.461, 0.8781], ["O", 0.8483, 0.9615, 0.6498], ["O", 0.4964, 0.4358, 0.7148], ["B", 0.8938, 0.2687, 0.877], ["B", 0.4874, 0.8718, 0.1165], ["O", 0.1105, 0.9677, 0.8177], ["B", 0.0924, 0.2252, 0.8409], ["B", 0.2477, 0.6846, 0.391], ["O", 0.9611, 0.3548, 0.5481], ["O", 0.0501, 0.495, 0.0192], ["O", 0.6466, 0.2097, 0.1999], ["O", 0.1464, 0.6963, 0.446], ["La", 0.4699, 0.3211, 0.5539], ["O", 0.9991, 0.4455, 0.2037], ["La", 0.6951, 0.0213, 0.1904], ["O", 0.9913, 0.63, 0.55], ["B", 0.027, 0.3988, 0.9603], ["B", 0.346, 0.506, 0.457], ["O", 0.8982, 0.3926, 0.361], ["La", 0.4653, 0.3203, 0.8853], ["La", 0.4869, 0.6181, 0.2767], ["O", 0.1589, 0.9658, 0.2254], ["O", 0.763, 0.0698, 0.7787], ["B", 0.7459, 0.6516, 0.4291], ["O", 0.7673, 0.9056, 0.0247], ["B", 0.2276, 0.6132, 0.1468], ["B", 0.9509, 0.1092, 0.2978], ["O", 0.3083, 0.7668, 0.3446], ["B", 0.1185, 0.9907, 0.3332], ["O", 0.8006, 0.7099, 0.0254], ["B", 0.1073, 0.2555, 0.2928], ["O", 0.4486, 0.469, 0.4221], ["O", 0.0444, 0.5392, 0.3794], ["O", 0.1531, 0.9582, 0.621], ["O", 0.814, 0.1495, 0.5953], ["B", 0.806, 0.0679, 0.6711], ["O", 0.7893, 0.6181, 0.5321], ["O", 0.6453, 0.6334, 0.3874], ["B", 0.5755, 0.4973, 0.7768], ["O", 0.5798, 0.5345, 0.1284], ["O", 0.2853, 0.3091, 0.9886], ["O", 0.8397, 0.1191, 0.2934], ["O", 0.772, 0.3114, 0.4868], ["B", 0.2378, 0.3808, 0.9151], ["O", 0.2914, 0.455, 0.8524], ["O", 0.3621, 0.2393, 0.7084], ["O", 0.2985, 0.4778, 0.5577], ["B", 0.8869, 0.6757, 0.5559], ["O", 0.589, 0.6028, 0.728], ["O", 0.4719, 0.9862, 0.1368], ["B", 0.5236, 0.0608, 0.8922], ["O", 0.6126, 0.1454, 0.8849], ["O", 0.0055, 0.7352, 0.8631], ["O", 0.2079, 0.2062, 0.2698], ["O", 0.4791, 0.8219, 0.0139], ["B", 0.8177, 0.7173, 0.257], ["O", 0.9246, 0.346, 0.9637], ["La", 0.327, 0.1319, 0.0866], ["B", 0.9259, 0.0525, 0.0438], ["O", 0.0115, 0.0276, 0.3524], ["O", 0.7409, 0.7194, 0.7926], ["O", 0.7452, 0.9019, 0.4884], ["O", 0.8806, 0.7857, 0.5932]]}, "structure_after_r2scan": {"lattice_angstrom": [[11.625, -0.524, 0.281], [-0.524, 12.043, -0.063], [0.281, -0.063, 11.833]], "sites_fractional": [["B", 0.8414, 0.6233, 0.0533], ["O", 0.9837, 0.2129, 0.8356], ["O", 0.2774, 0.0756, 0.7242], ["O", 0.3842, 0.1332, 0.3065], ["B", 0.7126, 0.2425, 0.61], ["B", 0.0549, 0.615, 0.4661], ["O", 0.9773, 0.0055, 0.9457], ["La", 0.8388, 0.2742, 0.1949], ["B", 0.8667, 0.3475, 0.4982], ["B", 0.8198, 0.8958, 0.5522], ["B", 0.3117, 0.2043, 0.3539], ["O", 0.1189, 0.1419, 0.5358], ["O", 0.1283, 0.5555, 0.6941], ["O", 0.9805, 0.9908, 0.1415], ["O", 0.1754, 0.2369, 0.7575], ["B", 0.5147, 0.7908, 0.5805], ["B", 0.0092, 0.4229, 0.3522], ["O", 0.6176, 0.2531, 0.6747], ["B", 0.0579, 0.5072, 0.1523], ["B", 0.6935, 0.4822, 0.0818], ["O", 0.8863, 0.6376, 0.1596], ["B", 0.2793, 0.1883, 0.7295], ["O", 0.0981, 0.3419, 0.3669], ["O", 0.8536, 0.1123, 0.0658], ["O", 0.7969, 0.5215, 0.0231], ["O", 0.5116, 0.9374, 0.8725], ["O", 0.3209, 0.2651, 0.4484], ["La", 0.3994, 0.9428, 0.3411], ["O", 0.012, 0.1888, 0.2649], ["O", 0.514, 0.8271, 0.1853], ["La", 0.1441, 0.3351, 0.5743], ["O", 0.6007, 0.8015, 0.6564], ["O", 0.1768, 0.983, 0.43], ["B", 0.6045, 0.2736, 0.1178], ["O", 0.4155, 0.1035, 0.9121], ["O", 0.1284, 0.6019, 0.1856], ["O", 0.6093, 0.985, 0.3561], ["O", 0.3714, 0.7849, 0.8229], ["O", 0.1409, 0.1416, 0.9346], ["B", 0.141, 0.037, 0.5346], ["B", 0.6407, 0.7308, 0.7331], ["O", 0.7861, 0.8007, 0.1711], ["O", 0.1277, 0.342, 0.9223], ["La", 0.899, 0.8572, 0.8111], ["B", 0.7242, 0.1354, 0.8598], ["B", 0.0958, 0.9735, 0.1343], ["La", 0.3476, 0.6154, 0.7293], ["B", 0.7947, 0.8076, 0.0523], ["B", 0.1048, 0.0239, 0.9318], ["B", 0.4256, 0.8482, 0.8988], ["O", 0.5022, 0.2685, 0.0728], ["O", 0.5266, 0.8813, 0.5023], ["O", 0.8386, 0.7114, 0.338], ["O", 0.337, 0.6051, 0.1166], ["O", 0.6876, 0.3661, 0.0983], ["O", 0.3014, 0.5807, 0.3819], ["B", 0.6287, 0.9246, 0.4471], ["O", 0.7843, 0.2337, 0.889], ["O", 0.1588, 0.9802, 0.0349], ["B", 0.0638, 0.6264, 0.7347], ["B", 0.1804, 0.0019, 0.7287], ["O", 0.428, 0.7133, 0.572], ["O", 0.6114, 0.4764, 0.8761], ["O", 0.8454, 0.9737, 0.6357], ["O", 0.5048, 0.4671, 0.7111], ["B", 0.9007, 0.2533, 0.9018], ["B", 0.4571, 0.8798, 0.1056], ["O", 0.1279, 0.9627, 0.8274], ["B", 0.1048, 0.2207, 0.8594], ["B", 0.252, 0.6823, 0.3939], ["O", 0.9494, 0.347, 0.5711], ["O", 0.0645, 0.4854, 0.0389], ["O", 0.6487, 0.1926, 0.1787], ["O", 0.1496, 0.6913, 0.4562], ["La", 0.4861, 0.3516, 0.5508], ["O", 0.0023, 0.4351, 0.2253], ["La", 0.6821, 0.9998, 0.1708], ["O", 0.9632, 0.6357, 0.5386], ["B", 0.0405, 0.3876, 0.9823], ["B", 0.3601, 0.5135, 0.4514], ["O", 0.8917, 0.3754, 0.3838], ["La", 0.5063, 0.3068, 0.8598], ["La", 0.4951, 0.6319, 0.2551], ["O", 0.1523, 0.9619, 0.2341], ["O", 0.772, 0.0587, 0.79], ["B", 0.7369, 0.6891, 0.4077], ["O", 0.7682, 0.8979, 0.0018], ["B", 0.2359, 0.6093, 0.1489], ["B", 0.9412, 0.0913, 0.3052], ["O", 0.3072, 0.7663, 0.3341], ["B", 0.1062, 0.9862, 0.3417], ["O", 0.8371, 0.7191, 0.9911], ["B", 0.1087, 0.246, 0.3088], ["O", 0.4633, 0.4848, 0.4064], ["O", 0.0542, 0.5197, 0.406], ["O", 0.1354, 0.9669, 0.6281], ["O", 0.7748, 0.1485, 0.6073], ["B", 0.7938, 0.0658, 0.6757], ["O", 0.7636, 0.6585, 0.5149], ["O", 0.6332, 0.6967, 0.3713], ["B", 0.5711, 0.5276, 0.7895], ["O", 0.6247, 0.5481, 0.1366], ["O", 0.3188, 0.3105, 0.9674], ["O", 0.8289, 0.0964, 0.2944], ["O", 0.7486, 0.3202, 0.526], ["B", 0.2585, 0.3842, 0.9188], ["O", 0.2894, 0.4768, 0.8661], ["O", 0.3718, 0.2577, 0.7004], ["O", 0.3161, 0.475, 0.5541], ["B", 0.8742, 0.7007, 0.5361], ["O", 0.5664, 0.643, 0.7749], ["O", 0.4498, 0.9918, 0.1312], ["B", 0.5086, 0.0469, 0.8936], ["O", 0.6139, 0.1189, 0.9018], ["O", 0.0095, 0.7006, 0.7829], ["O", 0.2129, 0.2075, 0.2822], ["O", 0.4107, 0.8267, 0.0142], ["B", 0.8374, 0.7178, 0.225], ["O", 0.9326, 0.3319, 0.988], ["La", 0.3307, 0.1451, 0.0846], ["B", 0.9306, 0.0376, 0.0484], ["O", 0.9954, 0.013, 0.3612], ["O", 0.7491, 0.751, 0.7644], ["O", 0.7379, 0.9044, 0.4772], ["O", 0.8939, 0.8134, 0.5569]]}, "run_times": ["r²SCAN and HSE06 on the channel's crystal in our DFT code (8 atoms): 8 s on 16 vCPUs (Intel Xeon).", "melt, quench and vibrations of the glass with PET-MAD, 6 runs (125 atoms): 1,100 to 3,054 s each on 4 vCPUs (AMD EPYC, Intel Xeon).", "r²SCAN relaxation of the glass in our DFT code, 6 runs (125 atoms): 341 to 1,145 s each on 16 vCPUs (AMD EPYC, Intel Xeon).", "levels of the glass in our DFT code, once with HSE06 and twice with dielectric-dependent PBE0, 6 runs (125 atoms): 296 to 749 s each on 16 vCPUs (AMD EPYC, Intel Xeon).", "melt and quench of the insulator on the channel with PET-MAD, 10 runs (295 atoms): 1,241 to 2,439 s each on 16 vCPUs (AMD EPYC).", "r²SCAN relaxation of the stack in our DFT code, 10 runs (391 atoms): 272 to 603 s each on 16 vCPUs (AMD EPYC, Intel Xeon)."]}